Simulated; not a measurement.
{"formula": "CuVO3", "space_group": "R-3", "property": "point defect", "of": {"defect": "F on O's site"}, "method": {"name": "r²SCAN supercell at one k-point, searched from several starting structures in PBEsol, corrected for its size, and set against HSE06's band edges", "program": "VASP 6.6.1, with our DFT code for the band edges and the permittivity, and pydefect 0.10.1 for the correction", "known_error": "Twenty donors' levels were 0.15 eV from measured ones on average, but the seven deeper than 0.1 eV were 0.4 off and the worst 1.4; formation energies were 0.5 eV off for Schottky and Frenkel pairs, nearly all in halides, and a like calculation of neutral oxygen vacancies was 0.8 eV off."}, "notes": ["Charges from +1 to −1 were calculated, in a supercell of 80 atoms whose images lie 9.9 Å apart. There, at one mean-value k-point, away from Γ, VASP relaxed nine defect structures with PBEsol, and then, with r²SCAN, the best at each charge that the defect held. A relaxation stops, often at its first step in the second functional, once it is predicted to gain under 4 meV more in the first or 8 meV in the second, and that gain is counted. One that runs out of steps may have up to 50 meV left. The size correction (after Kumagai and Oba) uses a static permittivity of 17 to 46 by axis.", "Only the nearest neighbours are listed, so longer bonds may be left out.", "The remaining notes are on the crystal's structure and ground state.", "r²SCAN puts Cu's and Ag's filled d levels too high, so such a compound's gap is typically 0.8 to 1.5 eV too narrow, and can close."], "caution": "Some of these results are doubtful; see the notes after them.", "structure": {"cell": {"a": 4.929, "c": 14.059}, "sites": [["Cu", "6c", 0, 0, 0.1415], ["V", "6c", 0, 0, 0.3552], ["O", "18f", 0.0078, 0.37, 0.9237]], "relaxed_in": "r²SCAN", "starting_structure": "a calculated one from the Materials Project"}, "values": {"host_band_gap_eV": 1.45, "stable_charges": [1, 0], "further_charges_may_be_stable": true, "transition_levels": [{"charges": "+1/0", "above_valence_band_eV": null, "below_conduction_band_eV": null}], "formation_energy_with_fermi_level_at_valence_band_top_eV": {"+1": -0.38, "0": null}, "formation_energy_with_fermi_level_in_mid_gap_eV": 0.35, "growth_for_these_energies": {"favours_the_defect": "most", "chemical_potentials_from_elements_at_0_K_eV": {"F": -2.85, "O": -1.6}, "in_equilibrium_with": ["elemental Cu", "solid VOF₂ from our own calculations"]}, "unpaired_electrons": {"+1": 0, "0": 1}}, "ground_state": {"method": "r²SCAN", "program": "our DFT code", "energy_above_hull_meV_per_atom": 0, "magnetic_order": "none"}, "notes_on_the_results": {"notes": ["Aligned by the mean electrostatic potential, HSE06's valence-band top lies 0.66 eV below r²SCAN's, and its conduction-band bottom 0.09 eV above r²SCAN's, whose gap is 0.71 eV with the supercell's settings. Unless it is said below, a deep level stays put while those edges move, so its depth changes by that edge's shift.", "It isn't known whether the defect can turn negative.", "At a charge of +1, it has 2 V at 1.98 to 2.18 Å and 2 Cu at 2.18 to 2.40 Å, where O had 2 V at 1.77 to 2.07 Å and 2 Cu at 2.02 to 2.24 Å. At a charge of 0 the defect has the localised electron. It is shared by two V, which close from 2.81 to 2.68 Å and hold 34% and 18% of its orbital.", "The following capture's numbers are only for information, and aren't settled, since the energy of one of its two charges isn't. At a charge of 0 the defect can capture a hole from the valence-band top, which frees 1.20 eV. The atoms then move, by 1.4 amu^½ Å in mass-weighted distance, and give 0.21 eV to phonons, so the emission peaks at 0.99 eV. Of that relaxation, 0.06 eV is the correction for the cell's size, mostly for the ions' polarisation beyond it. The motion and its forces are only those within the cell. By the forces that set off that motion, the phonons' mean energy is 44 meV, and so the Huang–Rhys factor is 4.8. That makes the band 0.23 eV wide at half its height in the cold, and 0.27 eV at 300 K. The two states' parabolas cross 1.2 eV up, which is the classical barrier to capture without light. Any error in HSE06's gap passes into these energies.", "At a charge of −1 the extra electrons spread widely from each of the search's usual starting structures that settled in PBEsol, whose conduction band lies too low. So four distorted starting structures were relaxed again at a k-point where that band lies 0.07 eV higher. None gave a settled structure with those electrons localised in the gap. A DX centre isn't ruled out.", "These further numbers aren't settled. A state at a charge of −1 isn't counted, since this method can't put a further, loosely held electron on the same footing as the trapped first one. If it is counted, then by r²SCAN's own states, at +1 and −1, without the trapped one, (+1/−1) lies 0.17 eV below the conduction-band bottom. A carrier in a wide orbital is counted from its band edge there, and moves with it from r²SCAN to HSE06. The energy of so spread an electron depends on the cell. At its one k-point, the perfect crystal's lowest empty level lies 0.01 eV above the conduction-band bottom.", "At a charge of 0 the electron is loosely trapped. In our tests such ones came out up to 1.1 eV deeper than in HSE06, so that charge's energy and levels aren't settled.", "These numbers aren't settled, and are only for information. With the Fermi level at the valence-band top, the formation energy came out at 0.83 eV at a charge of 0. A localised carrier's energy is from an orbital of the distorted cell without it, and moves with its band edge from r²SCAN to HSE06. Counted from the valence-band top, the runs put the level (+1/0) at 1.20 eV.", "F₂ and O₂ are taken as no richer than at 1000 K and 1 bar, and all else is at 0 K. With the Fermi level less than 0.38 eV above the valence-band top its energy is below zero, so it would form until it had pushed the Fermi level back."]}, "run_times": {"this_property": ["Our DFT code, r²SCAN single point (10 atoms, 98 k-points): 5 s on 4 vCPUs (AMD EPYC).", "Our DFT code, HSE06 single point with band energies (10 atoms, 196 k-points, bands at 6 k-points): 85 s on 16 vCPUs (AMD EPYC).", "Our DFT code, r²SCAN single point with band energies (10 atoms, 200 k-points, bands at 4 k-points): 5 s on 4 vCPUs (AMD EPYC).", "Our DFT code, r²SCAN DFPT Γ-point phonons, permittivity and Born charges with their ground state (10 atoms, 432 k-points, further k-points of its own for the field's response): 3.4 min on 4 vCPUs (Intel Xeon Platinum 8259CL).", "pydefect, finite-size charge corrections, 15 runs: 2 to 4 s each on 4 vCPUs, summing to 45 s.", "Its runs, timed or not, include those on the perfect crystal, and any on an element, but not those behind its hull of competing phases."]}}